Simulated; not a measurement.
{"step": "TiI4* + Al* → TiI3* + AlI*", "face": "γ-TiAl(110)", "about": "Part of a network of reactions for the thermal atomic layer deposition of TiAl on itself. The slab was cut from the crystal at rev-vdW-DF2's lattice (a = 2.808, c = 4.064 Å), and is 8.4 Å thick, with its lowest 57% of atoms held and Al outermost. Its indices are those of the usual four-atom cell, whose a is √2 times that one. In rev-vdW-DF2 it had the lowest surface energy, by only 1 to 3%, of 8 endings of 5 low-index faces that aren't polar, each in its smallest cell, at chemical potentials midway between those of the film's equilibria with its two neighbouring solids. In rev-vdW-DF2's tests of this slab with Cl, CO and an adatom, a finer k-mesh than the energies' moved an energy of adsorption by up to 0.02 eV (1.3%), a wider cell (where the site was the same) by 0.02 eV (1.4%), and more held layers by 0.09 eV (6.0%), where the percentages are of those energies' mean size. The film is taken to be this form of the crystal, though it may grow in another, or be amorphous. The clean slab has no moment in rev-vdW-DF2, but r²SCAN+rVV10 has a magnetic state that is 5 meV an atom lower, which isn't used.", "method": "Plane-wave PAW DFT in our DFT code. rev-vdW-DF2 made the structures and vibrations, from starts that learned potentials proposed, and r²SCAN+rVV10, optB88-vdW and RPBE are single points on those structures. optB88-vdW is close kin to rev-vdW-DF2, so their agreement shows little, and RPBE has no dispersion, so it binds large fragments too weakly. A star marks what is adsorbed. Each fragment is alone in its cell on a clean face, where a film that grows is crowded and rough. Energies are electronic, with no zero-point energy unless they say so. The slab is Al48Ti36, with its lowest 48 atoms held, in a cell of 1.37 nm² by 27.5 Å, with a dipole correction. Its k-mesh is 2×2 shifted for structures and 3×3 for energies, which are extrapolated from a Gaussian smearing of 0.2 eV. Each energy had a search for lower electronic states. rev-vdW-DF2's also tested for a magnet, and the other methods have spin only where it found one. Wavenumbers are with the slab held still, so by the reduced mass the stretch of a bond to one of its atoms is too low, by up to about half where that atom is much the lighter. Reactants and products are each at their lowest found, and apart, from runs that aren't among those timed here. For a metal complex that any cycle doses, a whole silane, H2, O2, O3 and N2O, that is only among the forms in which it lands from the gas. Atoms count as bonded within 1.22 times the sum of their covalent radii plus 0.1 Å, and hollows of different stacking aren't told apart.", "search": "The learned potential PET-MAD began 18 scans and 40 guesses with the bonds half made, and refined the lowest, which it also tried at 24 other places. Another learned potential climbed from 32 copies of the lowest tops. DFT tried 2 of the lowest paths, and a lower one may exist. Moves between sites and conformers are taken to be faster than the step. One calculator jumped between all these structures, which is the likely cause of any warning on its trajectory's energy.", "known_errors": ["Against 15 barriers of small molecules on Ru, Rh, Ir and NiAl, derived from measurements (three are those of functionals that match molecular beams, one of them RPBE), the mean absolute error was 0.41 eV (46% of the mean size) in rev-vdW-DF2, 0.50 (55%) in r²SCAN+rVV10, 0.35 (39%) in optB88-vdW and 0.16 (18%) in RPBE. On average rev-vdW-DF2 put the 7 from the gas 0.56 eV (77%) too low, the 5 splittings on the surface 0.29 eV (31%) too low and the 3 recombinations 0.28 eV (22%) too high. In rev-vdW-DF2, 29 differences between them of over 0.2 eV (0.87 on average) were 58% off, and 86% had the right sign. So rev-vdW-DF2 missed our pass mark (0.2 eV and 25%, with differences under 50% off and 85% right in sign). RPBE met it. Trends between faces are barely tested. No measured case had a halogen, a precursor or a large ligand, or was on Mo or a silicide.", "In all 26 whole reactions that were checked against tabulated enthalpies (of metal halides, carbonyls and RuO₄), all four methods put the way from the gaseous precursor to the film too far uphill, by a mean 1.6 to 1.9 eV a molecule (47% to 57% of the mean size). Their spread doesn't show this error, and how it's shared among the steps is unknown.", "A random 162 steps were searched again on PET-MAD alone, about three times as hard and from another seed. In rev-vdW-DF2 its top was over 0.1 eV lower (about 14% of a typical barrier) in 24, and that much higher in 11. Only 10 of the lower ones were converged saddles that lead to the products, and those were at most 0.5 eV lower.", "As a test of the program alone, VASP made r²SCAN+rVV10 single points on the same structures for 1099 steps of smaller fragments without spin. Its barriers differed from our DFT code's by a mean 0.004 eV (0.6% of their mean size), and by at most 0.03."], "outcome": "The top is a saddle that was converged on DFT's forces, with a negative curvature along its mode. DFT relaxations from its two sides gave the structures before and after it. Those could stop at 0.05 eV/Å, so either may be a shelf and no true minimum. It's the highest point of a path of several stages, not all of which DFT followed. The reactants are still whole on both sides of this saddle, so it only changes how they're bound. A further search went on from there towards the products, and its top lies 1.53 eV lower in rev-vdW-DF2.", "top_above_the_reactants_eV": {"rev-vdW-DF2": 0.08, "r²SCAN+rVV10": 0.06, "optB88-vdW": 0.11, "RPBE": 0.2, "range": "0.14 eV, 124% of their mean size (0.05 eV without RPBE)"}, "reaction_energy_eV": {"rev-vdW-DF2": -2.21, "r²SCAN+rVV10": -2.5, "optB88-vdW": -2.07, "RPBE": -1.93, "range": "0.57 eV, 26% of their mean size (0.43 eV without RPBE)", "signs": "agree"}, "rates": {"about": "By transition-state theory, at kT/h over the highest in free energy of the top and the two sides, with no tunnelling, diffusion or count of equivalent paths. Where two fragments meet, a constant is per site, and is to be multiplied by both coverages. The adsorbate's atoms vibrate harmonically on a rigid slab, with imaginary modes and those under 50 cm⁻¹ raised to that, which understates the entropy of what is loosely bound.", "°C": [200, 300, 400], "forward": {"rev-vdW-DF2_zero_point_change_to_the_top_eV": -0.01, "rev-vdW-DF2_prefactor_over_the_top_at_300_°C_per_s": "7.9e+11", "log10_rate_constant_per_s": {"rev-vdW-DF2": [11.1, 11.2, 11.3], "r²SCAN+rVV10": [11.3, 11.4, 11.5], "optB88-vdW": [10.7, 11.0, 11.1], "RPBE": [9.8, 10.2, 10.5], "range": [1.5, 1.2, 1.0], "range_without_RPBE": [0.6, 0.4, 0.4]}}, "backward": {"rev-vdW-DF2_zero_point_change_to_the_top_eV": -0.02, "rev-vdW-DF2_prefactor_over_the_top_at_300_°C_per_s": "2.9e+12", "log10_rate_constant_per_s": {"rev-vdW-DF2": [-11.8, -7.6, -4.6], "r²SCAN+rVV10": [-14.6, -9.9, -6.6], "optB88-vdW": [-10.7, -6.6, -3.8], "RPBE": [-10.1, -6.1, -3.3], "range": [4.5, 3.8, 3.3], "range_without_RPBE": [3.9, 3.3, 2.8]}}}, "in_rev-vdW-DF2": {"apart": {"TiI4*": "I to 1 Al (×3)", "Al*": "Al to 4 Al and 1 Ti", "AlI*": "Al to 4 Al and 1 Ti", "TiI3*": "Ti to 4 Al and 1 Ti; I to 1 Al (×3)"}, "along_the_path": {"before": {"eV_against_the_top_on_the_structures_mesh": -0.12, "parting_Ti1–I3_Å": 2.64, "forming_I3–Al6_Å": 4.39, "bonded": "I to 1 Al (×3); Al to 4 Al and 1 Ti"}, "top": {"eV_against_the_top_on_the_structures_mesh": 0.0, "parting_Ti1–I3_Å": 2.68, "forming_I3–Al6_Å": 4.38, "bonded": "I to 1 Al (×3); Al to 4 Al and 1 Ti"}, "after": {"eV_against_the_top_on_the_structures_mesh": -1.6, "parting_Ti1–I3_Å": 2.87, "forming_I3–Al6_Å": 4.69, "bonded": "Ti to 4 Al and 1 Ti; I to 1 Al (×4); Al to 4 Al and 1 Ti"}}, "at_the_top": {"bonds_to_the_slab_Å": {"I3–Al(s)": [2.85], "I4–Al(s)": [2.75], "I5–Al(s)": [2.79], "Al6–Ti(s)": [2.67], "Al6–Al(s)": [2.75, 2.75, 2.87, 2.87]}, "own_bonds_Å": {"Ti1–I2": 2.63, "Ti1–I3": 2.68, "Ti1–I4": 2.75, "Ti1–I5": 2.73}, "bader_charge_e": -1.06, "bader_charges_e": {"Ti1": 1.39, "I2": -0.45, "I3": -0.59, "I4": -0.65, "I5": -0.63, "Al6": -0.14}, "work_function_eV": {"clean": 4.29, "with_it": 4.88}, "d_band_centre_of_the_bonded_atoms_when_clean_eV": 1.13, "moment_of_the_cell_μB": 1.27, "largest_move_of_a_slab_atom_Å": 0.15, "wavenumbers_cm-1": "20i 13 14 17 21 35 50 51 76 81 91 99 106 182 192 213 228 232", "structure_Å": "Ti1 0.00 0.00 2.94; I2 -0.18 -0.21 5.55; I3 1.86 1.93 2.89; I4 -2.57 0.98 2.86; I5 1.45 -2.31 2.82; Al6 3.62 5.57 1.19; Al(s) 1.58 1.23 0.14; Al(s) -2.48 1.18 0.12; Al(s) 1.60 -1.60 0.12; Ti(s) 3.62 5.41 -1.47; Al(s) 5.77 6.80 0.01; Al(s) 1.46 6.82 0.02; Al(s) 1.50 4.06 -0.03; Al(s) 5.72 4.02 0.01"}}, "notes": ["TiI4* is taken as it lands from the gas, with no full bond from its Ti to the slab. A form with one may be much lower, and may be the one in which it lands on another face."], "doubts": ["Some of these results are doubtful; see the notes after them."], "notes_on_the_results": {"doubts": ["TiI4* has a moment, but r²SCAN+rVV10 would make the whole slab a magnet. So that method ran without spin, and its energy includes rev-vdW-DF2's change with spin, of -0.06 eV.", "TiI4* has a moment in RPBE that differs from rev-vdW-DF2's by over 2 μB, so that energy may include the slab's own magnetism.", "The top has a moment, but r²SCAN+rVV10 would make the whole slab a magnet. So that method ran without spin, and its energy includes rev-vdW-DF2's change with spin, of -0.08 eV.", "The top has a moment in RPBE that differs from rev-vdW-DF2's by over 2 μB, so that energy may include the slab's own magnetism."]}, "run_times": ["a search for a fragment's poses with the learned potential PET-MAD (89 atoms): 401 s on 16 vCPUs (AMD EPYC).", "a search for a step's saddles with the learned potential PET-MAD, 2 runs (90 atoms): 1,193 to 1,664 s each on 16 vCPUs (AMD EPYC, Intel Xeon).", "rev-vdW-DF2 search for a saddle and its ends in our DFT code, with the learned potential PET-MAD choosing the steps, 3 runs (90 atoms): 1,989 to 7,840 s each on 16 vCPUs (AMD EPYC, Intel Xeon).", "rev-vdW-DF2 relaxation of a slab in our DFT code (84 atoms): 24 s on 16 vCPUs (AMD EPYC).", "rev-vdW-DF2 single point on a slab in our DFT code, with a search for lower electronic states, 4 runs (84 to 90 atoms): 22 to 549 s each on 16 vCPUs (AMD EPYC, Intel Xeon).", "r²SCAN+rVV10 single point on a slab in our DFT code, with a search for lower electronic states, 2 runs (84 to 90 atoms): 122 to 213 s each on 16 vCPUs (AMD EPYC).", "optB88-vdW single point on a slab in our DFT code, with a search for lower electronic states, 2 runs (84 to 90 atoms): 37 to 335 s each on 16 vCPUs (AMD EPYC).", "RPBE single point on a slab in our DFT code, with a search for lower electronic states, 2 runs (84 to 90 atoms): 27 to 604 s each on 16 vCPUs (AMD EPYC, Intel Xeon).", "searches for saddles and their ends with a learned potential, and not DFT (90 atoms): 7 s on one shared H100.", "rev-vdW-DF2 force constants of an adsorbate by finite differences in our DFT code (90 atoms): 2,323 s on 16 vCPUs (Intel Xeon)."]}